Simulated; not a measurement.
{"formula": "KMgInBr6", "space_group": "P-31c", "property": "band gap", "method": {"name": "HSE06, without phonons or spin–orbit coupling, but for the values that name the coupling", "program": "dft"}, "notes": ["The change that spin–orbit coupling makes to the gap is from HSE06 made self-consistent with it."], "structure": {"cell": {"a": 6.906, "c": 14.037}, "sites": [["K", "2b", 0, 0, 0], ["Mg", "2c", "1/3", "2/3", 0.25], ["In", "2d", "2/3", "1/3", 0.25], ["Br", "12i", 0.0018, 0.3698, 0.1399]], "relaxed_in": "r²SCAN+rVV10", "starting_structure": "a calculated one from the Alexandria database"}, "values": {"band_gap_eV": 4.11, "gap_type": "direct", "valence_top_at": "Γ", "conduction_bottom_at": "Γ", "least_direct_gap_eV": 4.11, "band_gap_with_spin_orbit_eV": 3.94, "least_direct_gap_with_spin_orbit_eV": 3.94}, "ground_state": {"method": "r²SCAN+rVV10", "program": "dft", "energy_above_hull_meV_per_atom": 15, "band_gap_eV": 3.42, "magnetic_order": "none"}, "notes_on_the_results": {"notes": ["The valence bands are as high at M, to within 0.01 eV."], "on_the_method": {"known_error": "In our tests on ten ionic halides to which it gave 4 to 6 eV, HSE06 was 1.1 to 2.6 eV narrower than the measured band gap."}}, "run_times": {"this_property": ["HSE06 single point with band energies (18 atoms, 12 k-points, bands at 3 k-points): 40 s on 16 vCPUs (Intel Xeon).", "r²SCAN+SOC single point with band energies (18 atoms, 12 k-points, with a search for the band edges over many further k-points): 22 s on 16 vCPUs (Intel Xeon).", "HSE06+SOC single point (18 atoms, 12 k-points): 1.8 min on 16 vCPUs (Intel Xeon).", "r²SCAN single point, 2 runs (18 atoms): 23 s (32 k-points) and 42 s (75 k-points) on 4 vCPUs (Intel Xeon).", "r²SCAN single point with band energies (18 atoms, 32 k-points, bands at 29 k-points): 10 s on 16 vCPUs (Intel Xeon).", "r²SCAN single point with band energies (18 atoms, 32 k-points, bands at 9 k-points): 33 s on 4 vCPUs (Intel Xeon).", "Together these used 54 vCPU-minutes."]}}